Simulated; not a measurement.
{"formula": "BaWO4", "space_group": "I4_1/a", "property": "orbital make-up of the electronic states", "method": {"name": "r²SCAN, with Löwdin's projections of the states", "program": "our DFT code", "known_error": "In our tests on 61 crystals, our DFT code and VASP agreed within 0.05 eV on a centre and 1 point on a share nine times in ten, but another choice of orbitals often changes a share by 10 to 60% of itself, and typically moves a centre by 0.1 eV, or by 0.3 for an early metal's d and 0.7 for a metal's p."}, "notes": ["Our DFT code projects the states on free atoms' orbitals, made orthogonal by Löwdin's method, and our own script averages over energy, so counts and shares are approximate.", "A shell's centre is the mean energy of the middle 80% of its filled states, over all its element's atoms, and its marks are the means around their 10% and 90% points. Its count includes its share of the bonds, so a formally empty shell has one too.", "What a shell has below the lowest energy that is counted, as in the 2s bands of N, O and F, is left out, so its count can be short.", "Energies are from the valence-band top, and states are counted down to −12 eV, or −17 for Ba 5p. A shell may have gaps between its marks, so its centre is a mean and needn't be a level. Weight in a distant band can pull a mark far out, and the centre too.", "The shares of the highest filled and the lowest empty state are means over any states that are degenerate with them. Those within 0.3 eV can differ, since a flatter band nearby can outweigh that state.", "The rest of the states lies in shells that aren't named, such as most elements' outer s, or in no orbital, as between the atoms. Most metals' empty p shells aren't projected on, so their neighbours' counts and shares take in part of that weight.", "The empty d shell of Ba is projected on for the shares, and not for the counts.", "The d shell of Ba is wide enough to take in part of the neighbours' states, so its weight in the filled states can be too high.", "These states are calculated without spin–orbit coupling, which would split Ba 5p and W 5d.", "The remaining notes are on the crystal's structure and ground state.", "In a wide-gap oxide of Ti, V, Nb, Ta, Mo or W, the gap in r²SCAN is typically 0 to 15% below the measured edge of absorption, by our tests."], "values": {"filled_shells": {"Ba 5p": {"electrons_per_atom": 6.0, "centre_eV": -9.6, "lower_mark_eV": -9.7, "upper_mark_eV": -8.5}, "W 5d": {"electrons_per_atom": 3.2, "centre_eV": -3.2, "lower_mark_eV": -3.7, "upper_mark_eV": -2.7}, "O 2p": {"electrons_per_atom": 4.9, "centre_eV": -1.66, "lower_mark_eV": -3.5, "upper_mark_eV": -0.2}}, "shares_within_0.3_eV_of_the_valence_band_top_percent": {"O 2p": 97, "Ba 5d": 1, "the rest": 2}, "shares_within_0.3_eV_of_the_conduction_band_bottom_percent": {"W 5d": 57, "O 2p": 27, "Ba 5d": 11, "the rest": 5}, "shares_of_the_highest_filled_state_percent": {"O 2p": 98, "the rest": 2}, "shares_of_the_lowest_empty_state_percent": {"W 5d": 55, "Ba 5d": 20, "O 2p": 19, "the rest": 6}}, "structure": {"origin_choice": 2, "cell": {"a": 5.644, "c": 12.687}, "sites": [["Ba", "4a", 0, 0.25, 0.125], ["W", "4b", 0, 0.25, 0.625], ["O", "16f", 0.125, 0.0196, 0.7036]], "relaxed_in": "r²SCAN", "starting_structure": "a calculated one from the Materials Project"}, "ground_state": {"method": "r²SCAN", "program": "our DFT code", "energy_above_hull_meV_per_atom": 0, "magnetic_order": "none"}, "notes_on_the_results": {"notes": ["The highest energy at which Ba 5p holds most of the states is −9.45 eV, and the next band begins 5.55 eV above that."]}, "run_times": {"this_property": ["Our DFT code, r²SCAN single point with density of states, 2 runs (12 atoms, 5×5×5 k-mesh, 11×11×11 k-mesh for the density of states): 15 to 17 s each on 16 vCPUs.", "Of these, the runs added for the analysis of the shells used 4.5 vCPU-minutes.", "Of these, the runs added for the analysis of the band edges used 4.0 vCPU-minutes."]}}